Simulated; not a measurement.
{"series": "decomposition of an adsorbed fragment, as the crystal changes (reaction: GeH₂* → GeH* + H*; face: (001)-2×1; cover of the other sites: none; strain: that of growth on Si; bridging the two atoms of one dimer (Si and Si))", "what_changes": "the crystal", "about": "These values are gathered from the members' own records, and the series may have further members that aren't given here. A pair of members is compared in the methods that have both. The methods disagree on it if two put it in opposite orders, each by more than any stated margin, and it's otherwise too close to tell if one is within that margin. Signs are counted likewise. A percentage is null where the mean size is within the margin. Agreement between methods doesn't show that they're right.", "quantities": [{"quantity": "the barrier from the lowest earlier minimum on the surface to the saddle, in eV", "methods_and_checks": ["Plane-wave PAW DFT on slabs in the DFT code, with no zero-point terms. A learned potential proposed the structures, r²SCAN+rVV10 converged them, and any other method is a single point on those. This sort of step missed our check against measurements. Against a barrier that we estimated from the measured lifetime of SiH₃ on Si(001) and an assumed prefactor, with zero-point terms added and the lowest of our mechanisms, r²SCAN+rVV10 was 0.34 eV too low (36% of its size). On the same structures the error was 0.34 eV (37%) in HSE06-D3(BJ), 0.53 eV (56%) in rev-vdW-DF2, 0.40 eV (43%) in RPBE. RPBE has no dispersion term, so can put a state that dispersion binds, as it does a large adsorbed molecule, far too high. The methods' agreement is therefore also counted without it."], "members": [{"member": "Si", "note": "Its own record lists a doubt.", "r²SCAN+rVV10": 0.79, "HSE06-D3(BJ)": 0.92, "rev-vdW-DF2": 0.69, "RPBE": 0.73}, {"member": "Si₀.₅Ge₀.₅", "note": "Its own record lists a doubt.", "r²SCAN+rVV10": 0.74, "HSE06-D3(BJ)": 0.88, "rev-vdW-DF2": 0.65, "RPBE": 0.7}], "agreement": {"margin": 0.03, "all methods but RPBE": {"on_each_member's_sign": {"agree": 2, "disagree": 0}, "on_each_pair's_order": {"agree": 1, "disagree": 0}}, "all methods": {"on_each_member's_sign": {"agree": 2, "disagree": 0}, "on_each_pair's_order": {"agree": 0, "disagree": 0, "too_close_to_tell": 1}}, "HSE06-D3(BJ) against r²SCAN+rVV10": {"on_each_member's_sign": {"agree": 2, "disagree": 0}, "on_each_pair's_order": {"agree": 1, "disagree": 0}, "mean_difference": 0.135, "mean_absolute_difference_as_percent_of_the_mean_size": 17.6, "mean_absolute_difference_in_changes_between_members_as_percent_of_their_mean_size": 20.0}, "rev-vdW-DF2 against r²SCAN+rVV10": {"on_each_member's_sign": {"agree": 2, "disagree": 0}, "on_each_pair's_order": {"agree": 1, "disagree": 0}, "mean_difference": -0.095, "mean_absolute_difference_as_percent_of_the_mean_size": 12.4, "mean_absolute_difference_in_changes_between_members_as_percent_of_their_mean_size": 20.0}, "RPBE against r²SCAN+rVV10": {"on_each_member's_sign": {"agree": 2, "disagree": 0}, "on_each_pair's_order": {"agree": 0, "disagree": 0, "too_close_to_tell": 1}, "mean_difference": -0.05, "mean_absolute_difference_as_percent_of_the_mean_size": 6.5, "mean_absolute_difference_in_changes_between_members_as_percent_of_their_mean_size": 40.0}}}, {"quantity": "the largest rise on the whole way from the reactants to the products, any desorption included, in eV", "methods_and_checks": ["Plane-wave PAW DFT on slabs in the DFT code, with no zero-point terms. A learned potential proposed the structures, r²SCAN+rVV10 converged them, and any other method is a single point on those. This sort of step missed our check against measurements. Against a barrier that we estimated from the measured lifetime of SiH₃ on Si(001) and an assumed prefactor, with zero-point terms added and the lowest of our mechanisms, r²SCAN+rVV10 was 0.34 eV too low (36% of its size). On the same structures the error was 0.34 eV (37%) in HSE06-D3(BJ), 0.53 eV (56%) in rev-vdW-DF2, 0.40 eV (43%) in RPBE. RPBE has no dispersion term, so can put a state that dispersion binds, as it does a large adsorbed molecule, far too high. The methods' agreement is therefore also counted without it."], "members": [{"member": "Si", "note": "Its own record lists a doubt.", "r²SCAN+rVV10": 0.79, "HSE06-D3(BJ)": 0.92, "rev-vdW-DF2": 0.69, "RPBE": 0.73}, {"member": "Si₀.₅Ge₀.₅", "note": "Its own record lists a doubt.", "r²SCAN+rVV10": 0.74, "HSE06-D3(BJ)": 0.88, "rev-vdW-DF2": 0.65, "RPBE": 0.7}], "agreement": {"margin": 0.03, "all methods but RPBE": {"on_each_member's_sign": {"agree": 2, "disagree": 0}, "on_each_pair's_order": {"agree": 1, "disagree": 0}}, "all methods": {"on_each_member's_sign": {"agree": 2, "disagree": 0}, "on_each_pair's_order": {"agree": 0, "disagree": 0, "too_close_to_tell": 1}}, "HSE06-D3(BJ) against r²SCAN+rVV10": {"on_each_member's_sign": {"agree": 2, "disagree": 0}, "on_each_pair's_order": {"agree": 1, "disagree": 0}, "mean_difference": 0.135, "mean_absolute_difference_as_percent_of_the_mean_size": 17.6, "mean_absolute_difference_in_changes_between_members_as_percent_of_their_mean_size": 20.0}, "rev-vdW-DF2 against r²SCAN+rVV10": {"on_each_member's_sign": {"agree": 2, "disagree": 0}, "on_each_pair's_order": {"agree": 1, "disagree": 0}, "mean_difference": -0.095, "mean_absolute_difference_as_percent_of_the_mean_size": 12.4, "mean_absolute_difference_in_changes_between_members_as_percent_of_their_mean_size": 20.0}, "RPBE against r²SCAN+rVV10": {"on_each_member's_sign": {"agree": 2, "disagree": 0}, "on_each_pair's_order": {"agree": 0, "disagree": 0, "too_close_to_tell": 1}, "mean_difference": -0.05, "mean_absolute_difference_as_percent_of_the_mean_size": 6.5, "mean_absolute_difference_in_changes_between_members_as_percent_of_their_mean_size": 40.0}}}, {"quantity": "the reaction energy, in eV", "methods_and_checks": ["Plane-wave PAW DFT on slabs in the DFT code, with no zero-point terms. A learned potential proposed the structures, r²SCAN+rVV10 converged them, and any other method is a single point on those. This sort of step missed our check against measurements. Against a barrier that we estimated from the measured lifetime of SiH₃ on Si(001) and an assumed prefactor, with zero-point terms added and the lowest of our mechanisms, r²SCAN+rVV10 was 0.34 eV too low (36% of its size). On the same structures the error was 0.34 eV (37%) in HSE06-D3(BJ), 0.53 eV (56%) in rev-vdW-DF2, 0.40 eV (43%) in RPBE. RPBE has no dispersion term, so can put a state that dispersion binds, as it does a large adsorbed molecule, far too high. The methods' agreement is therefore also counted without it."], "members": [{"member": "Si", "note": "Its own record lists a doubt.", "r²SCAN+rVV10": -0.38, "HSE06-D3(BJ)": -0.27, "rev-vdW-DF2": -0.33, "RPBE": -0.28}, {"member": "Si₀.₅Ge₀.₅", "note": "Its own record lists a doubt.", "r²SCAN+rVV10": -0.36, "HSE06-D3(BJ)": -0.24, "rev-vdW-DF2": -0.33, "RPBE": -0.27}], "agreement": {"margin": 0.03, "all methods but RPBE": {"on_each_member's_sign": {"agree": 2, "disagree": 0}, "on_each_pair's_order": {"agree": 0, "disagree": 0, "too_close_to_tell": 1}}, "all methods": {"on_each_member's_sign": {"agree": 2, "disagree": 0}, "on_each_pair's_order": {"agree": 0, "disagree": 0, "too_close_to_tell": 1}}, "HSE06-D3(BJ) against r²SCAN+rVV10": {"on_each_member's_sign": {"agree": 2, "disagree": 0}, "on_each_pair's_order": {"agree": 0, "disagree": 0, "too_close_to_tell": 1}, "mean_difference": 0.115, "mean_absolute_difference_as_percent_of_the_mean_size": 31.1, "mean_absolute_difference_in_changes_between_members_as_percent_of_their_mean_size": null}, "rev-vdW-DF2 against r²SCAN+rVV10": {"on_each_member's_sign": {"agree": 2, "disagree": 0}, "on_each_pair's_order": {"agree": 0, "disagree": 0, "too_close_to_tell": 1}, "mean_difference": 0.04, "mean_absolute_difference_as_percent_of_the_mean_size": 10.8, "mean_absolute_difference_in_changes_between_members_as_percent_of_their_mean_size": null}, "RPBE against r²SCAN+rVV10": {"on_each_member's_sign": {"agree": 2, "disagree": 0}, "on_each_pair's_order": {"agree": 0, "disagree": 0, "too_close_to_tell": 1}, "mean_difference": 0.095, "mean_absolute_difference_as_percent_of_the_mean_size": 25.7, "mean_absolute_difference_in_changes_between_members_as_percent_of_their_mean_size": null}}}]}